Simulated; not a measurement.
{"formula": "SrNi2V2O8", "space_group": "R-3", "property": "orbital make-up of the electronic states", "method": {"name": "r²SCAN+U (U = 2.4 eV on Ni and 1 eV on V), with Löwdin's projections of the states", "program": "our DFT code", "known_error": "In our tests on eleven compounds of Cr to Ni, VASP's U, which acts on other orbitals than our DFT code's, gave the d states 1 to 9 points more of the valence edge, in one made the lowest empty state another band's, and moved the d states' centre up by up to 0.4 eV and the anion's p down by up to 0.6 in the five where those were compared, while another choice of orbitals often changes a share by 10 to 60% of itself."}, "notes": ["Our DFT code projects the states on free atoms' orbitals, made orthogonal by Löwdin's method, and our own script averages over energy, so counts and shares are approximate.", "A shell's centre is the mean energy of the middle 80% of its filled states, over all its element's atoms, and its marks are the means around their 10% and 90% points. Its count includes its share of the bonds, so a formally empty shell has one too.", "What a shell has below the lowest energy that is counted, as in the 2s bands of N, O and F, is left out, so its count can be short.", "Energies are from the valence-band top, and states are counted down to −12 eV. A shell may have gaps between its marks, so its centre is a mean and needn't be a level. Weight in a distant band can pull a mark far out, and the centre too.", "The U lowers the filled states of the shell that it acts on and raises the empty ones, so these figures depend on its size.", "The shares of the highest filled and the lowest empty state are means over any states that are degenerate with them. Those within 0.3 eV can differ, since a flatter band nearby can outweigh that state.", "The rest of the states lies in shells that aren't named, such as most elements' outer s, or in no orbital, as between the atoms. Most metals' empty p shells aren't projected on, so their neighbours' counts and shares take in part of that weight.", "The empty d shell of Sr is projected on for the shares, and not for the counts.", "The d shell of Sr is wide enough to take in part of the neighbours' states, so its weight in the filled states can be too high.", "The remaining notes are on the crystal's structure and ground state.", "In our tests on oxides of divalent Mn or Ni, the gap in r²SCAN with a U was mostly too narrow, by up to 1.8 eV.", "r²SCAN+U can choose the wrong magnetic order, or give one to a crystal that really has none."], "values": {"filled_shells": {"Ni 3d": {"electrons_per_atom": 8.2, "centre_eV": -2.41, "lower_mark_eV": -5.1, "upper_mark_eV": -0.6}, "V 3d": {"electrons_per_atom": 2.9, "centre_eV": -3.38, "lower_mark_eV": -5.0, "upper_mark_eV": -1.6}, "O 2p": {"electrons_per_atom": 4.9, "centre_eV": -2.59, "lower_mark_eV": -4.8, "upper_mark_eV": -0.7}}, "shares_within_0.3_eV_of_the_valence_band_top_percent": {"O 2p": 64, "Ni 3d": 29, "V 3d": 4, "the rest": 3}, "shares_within_0.3_eV_of_the_conduction_band_bottom_percent": {"V 3d": 58, "Ni 3d": 23, "O 2p": 12, "Sr 4d": 1, "the rest": 5}, "shares_of_the_highest_filled_state_percent": {"O 2p": 67, "Ni 3d": 28, "V 3d": 2, "Sr 4d": 1, "the rest": 3}, "shares_of_the_lowest_empty_state_percent": {"V 3d": 61, "Ni 3d": 22, "O 2p": 10, "the rest": 6}}, "structure": {"cell": {"a": 4.999, "c": 21.489}, "sites": [["Sr", "3a", 0, 0, 0], ["Ni", "6c", 0, 0, 0.1706], ["V", "6c", 0, 0, 0.4208], ["O", "6c", 0, 0, 0.3438], ["O", "18f", 0.0092, 0.3264, 0.1112]], "relaxed_in": "r²SCAN+U (U = 2.4 eV on Ni and 1 eV on V)", "starting_structure": "a calculated one from the Open Quantum Materials Database"}, "ground_state": {"method": "r²SCAN+U", "program": "our DFT code", "energy_above_hull_meV_per_atom": 27, "magnetic_order": "antiferromagnetic"}, "notes_on_the_results": {"notes": ["The remaining notes are on the crystal's structure and ground state.", "The crystal lies 27 meV per atom above another structure of this formula, a measured one (COD 2002120) in space group I4_1cd."]}, "run_times": {"this_property": ["Our DFT code, r²SCAN+U single point with density of states, 2 runs (13 atoms, 6×6×6 k-mesh, 13×13×13 k-mesh for the density of states, spin-polarised): 79 to 88 s each on 16 vCPUs (AMD EPYC).", "Of these, the runs added for the analysis of the shells (methods run: r²SCAN+U) used 23 vCPU-minutes.", "Of these, the runs added for the analysis of the band edges (methods run: r²SCAN+U) used 21 vCPU-minutes.", "A calculation may also rest on runs that weren't added for it."]}}